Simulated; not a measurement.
{"formula": "Ba2CaCu2ZnO6", "space_group": "P4/mmm", "property": "relaxed structure and formation energy", "method": {"name": "r²SCAN+U (U = 3 eV on Cu)", "program": "dft", "known_error": "On oxides, oxysalts and halides of mono- and divalent Cu in our tests, each left out of the fit of its elements' energies, it missed measured formation enthalpies by 0.02 eV per atom on average. Its competing phases and elements may have used any of our builds. Put on one zero, their energies agreed within 0.13 meV per atom in nine of ten, but about one magnetic run in fifty ended in another state."}, "notes": ["A learned potential took the relaxation's first steps, and DFT finished it. No distortion of lower symmetry was looked for, except any that an order of spins or orbitals brings, so the crystal may be unstable against one.", "The hull is built from a list of measured and predicted phases of these elements, in the same method. Most of those were relaxed by a learned potential and then loosely by DFT, which in a few left the potential's cell as it was.", "The energies of the metals with a U, and of O₂, F₂ and Cl₂, each have a shift that is fitted to measured formation enthalpies.", "A label such as O1 counts that element's sites, in the structure's order.", "Our list of phases has no other structure of this formula, so none was compared.", "Its gap is called direct or indirect in the zone of the magnetic cell, which is twice as large as the crystal's primitive cell and folds its bands.", "In our tests on ten oxides and oxychlorides of divalent Cu, the gap in r²SCAN with a U missed measured ones by 0.4 eV on average, and was from 1.0 too narrow to 0.4 too wide.", "r²SCAN+U can choose the wrong magnetic order, or give one to a crystal that really has none."], "caution": "Some of these results are doubtful; see the notes after them.", "structure": {"cell": {"a": 3.872, "c": 12.418}, "sites": [["Ba", "2g", 0, 0, 0.2784], ["Ca", "1a", 0, 0, 0], ["Cu", "2h", 0.5, 0.5, 0.1212], ["Zn", "1d", 0.5, 0.5, 0.5], ["O", "2h", 0.5, 0.5, 0.3595], ["O", "4i", 0, 0.5, 0.1252]], "relaxed_in": "r²SCAN+U (U = 3 eV on Cu)", "before_relaxation": {"source": "a calculated one from the Alexandria database", "space_group": "P4/mmm", "cell": {"a": 3.903, "c": 12.663}, "sites": [["Ba", "2g", 0, 0, 0.2782], ["Ca", "1a", 0, 0, 0], ["Cu", "2h", 0.5, 0.5, 0.1178], ["Zn", "1d", 0.5, 0.5, 0.5], ["O", "2h", 0.5, 0.5, 0.3598], ["O", "4i", 0, 0.5, 0.1248]]}}, "values": {"formation_energy_eV_per_atom": -2.051, "energy_above_hull_meV_per_atom": 59, "band_gap_eV": 0.94, "gap_is_direct": false, "least_direct_gap_eV": 1.73, "density_g_per_cm3": 5.38, "volume_Å3_per_atom": 15.52, "magnetic_order": "antiferromagnetic", "kind_of_order_is_decided_in_this_method": true, "net_moment_μB_per_formula_unit": 0.0, "dimensions_of_bonding": 3, "is_polar": false, "nearest_neighbours_Å": {"Zn–O": 1.74, "Cu–O": 1.94, "Ca–O": 2.48, "Ba–O": 2.71}, "neighbours": {"Ba": "8 O (4 at 2.71 and 4 at 2.92 Å)", "Ca": "8 O at 2.48 Å [CaO₈ cube]", "Cu": "4 O at 1.94 Å [CuO₄ square]", "Zn": "2 O at 1.74 Å (180° apart)", "O1": "1 Zn at 1.74 Å and 4 Ba at 2.92 Å", "O2": "2 Cu at 1.94 Å (177° apart), 2 Ca at 2.48 Å and 2 Ba at 2.71 Å"}, "shortest_distances_of_other_pairs_Å": {"Cu–Cu": 3.01, "Ca–Cu": 3.12, "Ba–Cu": 3.36, "Ba–Ca": 3.46, "Ba–Ba": 3.87, "Ca–Ca": 3.87, "Zn–Zn": 3.87, "Ba–Zn": 3.88}, "lowest_mixture_of_other_formulas": [{"formula": "BaCuO2", "space_group": "Cmcm", "share_of_atoms": 0.667, "formation_energy_eV_per_atom": -1.914, "structure_is_from": "the Materials Project"}, {"formula": "CaO", "space_group": "Fm-3m", "share_of_atoms": 0.167, "formation_energy_eV_per_atom": -3.293, "structure_is_from": "the Materials Project"}, {"formula": "ZnO", "space_group": "P6_3mc", "share_of_atoms": 0.167, "formation_energy_eV_per_atom": -1.71, "structure_is_from": "the Materials Project"}], "energy_above_that_mixture_meV_per_atom": 59}, "notes_on_the_results": {"notes": ["Through its 8 O, Ba shares faces with 4 Ba and 1 Ca, edges with 4 Cu, and corners with 4 Ba and 4 Ca. Through its 8 O, Ca shares faces with 2 Ba, edges with 4 Ca and 8 Cu, and corners with 8 Ba. Through its 4 O, Cu shares edges with 4 Ba and 4 Ca, and corners with 4 Cu (Cu–O–Cu 177°). That count leaves out Zn.", "The formation energy is relative to bcc Ba, fcc Ca, Cu's fitted energy, hcp Zn and O₂'s fitted energy.", "Occupations of the d shells' natural orbitals, out of 1 for each spin, with U = 3 eV on Cu: Cu, majority 1.00 × 3, 0.98, 0.97 and minority 1.00 × 3, 0.97, 0.46.", "The electrons with a U may settle in several states, and this is the lowest that a search found in this cell."]}, "run_times": {"relaxation_and_ground_state": ["The learned potential PET-MAD, first guess at the structure, which DFT may not use (12 atoms): 9 s on 4 vCPUs (AMD EPYC).", "r²SCAN+U single point, 17 runs: from 11 s (24 atoms, 16 k-points, spin-polarised, light settings) to 73 s (24 atoms, 72 k-points, spin-polarised, light settings) on 4 vCPUs (AMD EPYC), summing to 7.3 min.", "r²SCAN+U single point, 8 runs (spin-polarised): from 13 s to 20 s (both of those: 12 atoms, 486 k-points) on 16 vCPUs (AMD EPYC), summing to 2.2 min.", "r²SCAN+U search for the lowest filling of the orbitals, 4 runs (spin-polarised, light settings): from 11 s to 52 s (both of those: 12 atoms, 16 k-points) on 4 vCPUs (AMD EPYC), summing to 1.9 min.", "r²SCAN+U relaxation, 6 runs (spin-polarised): from 13 s (12 atoms, 196 k-points, 6 steps) to 32 s (12 atoms, 196 k-points, 5 steps) on 16 vCPUs (AMD EPYC), summing to 2.1 min.", "r²SCAN+U single point with band energies, 2 runs (24 atoms, 100 k-points, spin-polarised): 18 s (bands at 28 k-points) and 18 s (bands at 10 k-points) on 16 vCPUs (AMD EPYC).", "Together these used 1.9 vCPU-hours."]}}